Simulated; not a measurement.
{"formula": "NbCoB", "space_group": "P-62m", "property": "altermagnetism and spin splitting", "method": {"name": "r²SCAN", "program": "dft", "known_error": "Its classing of a given order agreed with a second analysis for all 137 antiferromagnets in our tests, so it is as sure as the calculated order and structure."}, "notes": ["The remaining notes are on the crystal's structure and ground state.", "r²SCAN puts the magnetic metals Cr, Fe and Co too low in energy beside many of their compounds, so one that has been made can seem unstable, most of all where that element is among its competing phases.", "r²SCAN can give a metal moments that are too large, or that the real one lacks, and can choose the wrong order."], "caution": "The crystal's structure or ground state is in some doubt; see the notes after the results.", "values": {"is_altermagnet": false, "largest_spin_moment_within_a_sphere_μB": 1.21}, "structure": {"cell": {"a": 5.972, "c": 3.204}, "sites": [["Nb", "3f", 0.4106, 0, 0], ["Co", "3g", 0.7566, 0, 0.5], ["B", "1a", 0, 0, 0], ["B", "2d", "1/3", "2/3", 0.5]], "relaxed_in": "r²SCAN", "starting_structure": "a guess, made by putting other elements into another crystal's structure, and relaxing or resizing it with learned potentials"}, "ground_state": {"method": "r²SCAN", "program": "dft", "energy_above_hull_meV_per_atom": 9, "magnetic_order": "antiferromagnetic"}, "notes_on_the_results": {"notes": ["In the calculated order, spins are parallel out to 2.52 Å, and opposed in all of the Co–Co pairs at 3.20 Å and in none at 4.00 Å. The real crystal's pattern can be another.", "It isn't an altermagnet, since a translation takes one spin's atoms to the other's, which makes the two spins' bands the same at every k-point. None of the orders that were searched is one.", "The remaining notes are on the crystal's structure and ground state.", "Against the structure on which the magnetic orders were first compared, the lowest one's relaxation strains the crystal by up to 1.8%."]}}